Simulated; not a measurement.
{"formula": "Ag2Sc2GeO6", "space_group": "C2/m", "property": "spin–orbit splittings at the band edges", "method": {"name": "r²SCAN with spin–orbit coupling", "program": "dft", "known_error": "In our tests on 11 semiconductors with no atom heavier than tellurium, r²SCAN's split-off energies were typically 5% under the measured ones (in Carrier and Wei, arXiv:cond-mat/0403409), while its gaps are usually too narrow, and its spin splittings have had only one test against measurement (Sakano et al., arXiv:1205.3005)."}, "notes": ["The bands, and so the gap, were made self-consistent with spin–orbit coupling, with no atom moved.", "The crystal has an inversion, which with time reversal keeps every level twofold, so no band's spins are split.", "Coordinates of k are in the reciprocal axes of the conventional cell.", "The remaining notes are on the crystal's structure and ground state.", "r²SCAN puts Cu's and Ag's filled d levels too high, so such a compound's gap is typically 0.8 to 1.5 eV too narrow, and can close."], "structure": {"cell": {"a": 5.334, "b": 9.336, "c": 6.272, "beta": 99.34}, "sites": [["Ag", "4g", 0, 0.1589, 0], ["Sc", "4h", 0, 0.3379, 0.5], ["Ge", "2c", 0, 0, 0.5], ["O", "4i", 0.3304, 0, 0.6522], ["O", "8j", 0.1175, 0.1554, 0.3346]], "relaxed_in": "r²SCAN", "starting_structure": "a calculated one from the Alexandria database"}, "values": {"r²SCAN_gap_without_the_coupling_eV": 2.35, "r²SCAN_gap_with_the_coupling_eV": 2.33, "valence_top_at": "zone-boundary point k = (0, 0, 0.5)", "conduction_bottom_at": "Γ", "valence_spin_splitting_meV": 0, "valence_spin_splitting_coefficient_α_eV_Å": 0, "conduction_spin_splitting_meV": 0, "conduction_spin_splitting_coefficient_α_eV_Å": 0}, "ground_state": {"method": "r²SCAN", "program": "dft", "energy_above_hull_meV_per_atom": 88, "magnetic_order": "none"}, "notes_on_the_results": {"notes": ["Without the coupling, neither edge is a threefold level that lies clear of the other bands, so no split-off energy is given."]}, "run_times": {"this_property": ["r²SCAN+SOC single point with band energies (11 atoms, 75 k-points, with a search for the band edges over many further k-points): 10 s on 16 vCPUs (AMD EPYC)."]}}